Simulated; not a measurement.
{"material": "W(110) on ZrO₂(100) (polar orthorhombic hafnia structure)", "family": "metal films on oxides and halides", "design": {"metal": "W(110)", "substrate": "o-ZrO2(100)"}, "interface": "W(110) on ZrO₂(100) (polar orthorhombic hafnia structure)", "metal_structure": "bcc", "model": "A clean film on a clean face, at 0 K. It is strained to a common cell with at least six of its atoms to a layer, and never to a smaller one or a multiple of that, even where the two lattices match, so it usually meets the face at many different sites. The work of adhesion is the work to part them, or twice the metal's surface energy if that is less. The contact angle follows from it by the Young–Dupré equation.", "method": "r²SCAN+rVV10 with PAW at 450 eV, in the DFT code. The learned potential PET-MAD searched for the face's reconstruction and the film's placing, and DFT relaxed the lowest that it found, with the ceramic's lower half held and the film's outer layers rigid. There is no dipole correction. Each material's crystal and surface energy, and an insulator's band edges, were calculated once beforehand, and aren't among this design's timed runs.", "check_against_measurements": {"summary": "The work of adhesion was compared with published wetting, mostly read at second hand (Harding 1970, Ogino 1973, Li 1992, Gladkikh 2015, and others). Nearly all is of liquid drops, whose works were divided by 0.78, the median ratio of the liquids' measured tensions to the calculated surface energies. On 46 pairs, changes were 0.73 J/m² off, against 0.84 for predicting none, but changes of substrate alone were no better than predicting none, and Fe, Co and Ni on silica came out about 1 J/m² too low. So the least change is supported only for a change of metal. A single contact angle, fitted to all pairs, does better, at 0.60. Pairs that reacted in the laboratory were left out, though some are allowed here, such as Ti on MgO. The angle was not scored, and the height and the barrier are unchecked. Three pairs that were found later, on Y₂O₃ and BaTiO₃, were missed by 0.4 to 0.6 J/m², and leave those figures nearly as they are. Only 16 of the listed crystals were compared, so the rest are unchecked, as are films of Sb, Bi and compounds.", "properties": {"work of adhesion": {"bar": "missed, with an error in a change of 0.73 J/m² where at most 0.45 was allowed, and 73% of signs right where 80% were needed", "least_change_taken_as_resolved": "0.8 J/m²"}}, "failed": {"a work of adhesion's change between two substrates": "an error in a change of 0.68 J/m², against a bar of 0.45 and 0.60 for predicting no change"}}, "work_of_adhesion_J_per_m2": 2.2, "work_to_part_J_per_m2": 2.2, "work_to_part_before_sides_relax_J_per_m2": 3.11, "work_to_part_by_PET_MAD_J_per_m2": 1.56, "given_back_as_sides_relax_J_per_m2": {"film": 0.25, "ceramic": 0.66}, "contact_angle_degrees": 116, "metal_surface_energy_J_per_m2": 3.91, "ceramic_surface_energy_mean_of_both_faces_J_per_m2": 1.82, "first_layer_above_highest_ceramic_atom_angstrom": 1.45, "first_layer_to_nearest_ceramic_atom": {"W–O": {"least_angstrom": 2.02, "mean_angstrom": 2.24, "film_atoms": 11, "film_atoms_near_the_least": 10, "near_means_within_angstrom": 0.35}, "W–Zr": {"least_angstrom": 2.92, "mean_angstrom": 3.11, "film_atoms": 11, "film_atoms_near_the_least": 10, "near_means_within_angstrom": 0.35}}, "in_the_top_angstrom_of_a_cell_of_the_bare_face": "2 O and 1 Zr", "area_angstrom2": 77.2, "film_principal_strains": [0.024, -0.0301], "angle_as_laid_between_film_shortest_in_plane_bond_and_face_shortest_repeat_degrees": 9.5, "k_mesh": [5, 2, 1], "electron_barrier_with_HSE06_edges_eV": 1.41, "ceramic_HSE06_gap_on_its_mesh_eV": 5.52, "barrier_range_over_the_middle_atoms_eV": 0.28, "barrier_definition": "The bulk's HSE06 conduction edge, lined up on the electrostatic potential at the slab's middle atoms, less the slab's r²SCAN+rVV10 Fermi level. The range is the span of those atoms' line-ups. That span is between single sites of a thin, relaxed slab, and isn't the mean's error. In 173 test designs the innermost atoms alone moved the mean by at most about 0.25 eV.", "bulk_HSE06_and_r2SCAN_edges_seconds_on_16_CPUs": 137, "crystals": ["ZrO₂ is indexed in Pca21, with a = 5.271 Å, b = 5.061 Å, c = 5.084 Å, as DFT relaxed it. It started from the Materials Project's entry mp-556605, which PET-MAD relaxed first."], "structure_relaxed_by_PET_MAD": {"cell_angstrom": [[0.0, 5.084, 0.0], [-15.184, 0.0, 0.0], [0.0, 0.0, 29.424]], "elements": ["O", "O", "O", "O", "O", "O", "Zr", "Zr", "Zr", "Zr", "Zr", "Zr", "O", "O", "O", "O", "O", "O", "O", "O", "O", "O", "O", "O", "Zr", "Zr", "Zr", "Zr", "Zr", "Zr", "O", "O", "O", "O", "O", "O", "O", "O", "O", "O", "O", "O", "Zr", "Zr", "Zr", "Zr", "Zr", "Zr", "O", "O", "O", "O", "O", "O", "O", "O", "O", "O", "O", "O", "Zr", "Zr", "Zr", "Zr", "Zr", "Zr", "O", "O", "O", "O", "O", "O", "W", "W", "W", "W", "W", "W", "W", "W", "W", "W", "W", "W", "W", "W", "W", "W", "W", "W", "W", "W", "W", "W", "W", "W", "W", "W", "W", "W", "W", "W", "W", "W", "W", "W", "W", "W", "W", "W", "W", "W", "W", "W", "W", "W"], "positions_angstrom": [[-5.031, 1.287, 5.5], [-15.154, 1.287, 5.5], [-10.093, 1.287, 5.5], [-7.622, 4.002, 5.714], [-2.561, 4.002, 5.714], [-12.684, 4.002, 5.714], [-8.908, 2.564, 6.45], [-3.847, 2.564, 6.45], [-13.97, 2.564, 6.45], [-6.284, 0.098, 6.616], [-1.223, 0.098, 6.616], [-11.346, 0.098, 6.616], [-7.37, 1.661, 7.29], [-2.308, 1.661, 7.29], [-12.431, 1.661, 7.29], [-10.01, 3.856, 7.591], [-4.948, 3.856, 7.591], [-15.071, 3.856, 7.591], [-10.007, 1.322, 8.09], [-4.946, 1.322, 8.09], [-15.068, 1.322, 8.09], [-7.329, 4.3, 8.458], [-2.267, 4.3, 8.458], [-12.39, 4.3, 8.458], [-6.279, 2.582, 9.055], [-1.218, 2.582, 9.055], [-11.341, 2.582, 9.055], [-8.959, 0.035, 9.337], [-3.898, 0.035, 9.337], [-14.02, 0.035, 9.337], [-7.946, 1.831, 9.902], [-2.884, 1.831, 9.902], [-13.007, 1.831, 9.902], [-5.254, 3.814, 10.425], [-0.193, 3.814, 10.425], [-10.316, 3.814, 10.425], [-5.254, 1.271, 10.615], [-0.193, 1.271, 10.615], [-10.316, 1.271, 10.615], [-7.95, 4.368, 11.158], [-2.881, 4.366, 11.159], [-12.969, 4.305, 11.139], [-8.932, 2.53, 11.665], [-3.916, 2.563, 11.657], [-14.021, 2.554, 11.662], [-6.264, 0.038, 11.97], [-1.212, 0.058, 11.959], [-11.28, -0.038, 11.967], [-7.274, 1.812, 12.574], [-2.294, 1.809, 12.646], [-12.48, 1.602, 12.71], [-9.98, 3.751, 13.02], [-4.879, 3.886, 13.034], [-15.042, 3.884, 12.942], [-9.996, 1.213, 13.345], [-4.916, 1.351, 13.309], [-15.095, 1.363, 13.34], [-7.23, 4.316, 13.775], [-2.15, 4.419, 13.83], [-12.301, 4.19, 13.769], [-6.222, 2.629, 14.379], [-1.224, 2.671, 14.352], [-11.335, 2.476, 14.377], [-8.909, -0.07, 14.571], [-3.852, 0.098, 14.521], [-13.906, 0.076, 14.422], [-7.752, 1.557, 15.12], [-2.851, 1.798, 15.385], [-13.062, 1.69, 15.394], [-4.577, 3.582, 15.729], [-14.964, 3.784, 15.463], [-9.881, 3.424, 15.606], [-7.209, 6.423, 17.073], [-5.919, 4.161, 17.258], [-4.423, 6.867, 16.999], [-9.986, 6.002, 17.402], [-8.591, 3.688, 17.267], [-12.622, 5.571, 17.209], [-11.291, 3.294, 17.272], [-15.588, 4.887, 17.203], [-14.107, 7.758, 17.06], [-18.309, 4.394, 17.302], [-16.912, 7.126, 17.196], [-6.515, 7.793, 19.424], [-5.168, 5.493, 19.432], [-3.784, 3.139, 19.441], [-9.267, 7.35, 19.482], [-7.896, 5.042, 19.481], [-12.093, 6.886, 19.458], [-10.678, 4.573, 19.48], [-14.813, 6.381, 19.383], [-13.457, 4.083, 19.386], [-17.6, 5.915, 19.44], [-16.187, 3.587, 19.432], [-7.229, 6.4, 21.689], [-5.848, 4.089, 21.689], [-4.468, 6.862, 21.689], [-9.99, 5.938, 21.689], [-8.609, 3.627, 21.689], [-12.75, 5.476, 21.689], [-11.37, 3.165, 21.689], [-15.511, 5.014, 21.689], [-14.131, 7.787, 21.689], [-18.272, 4.551, 21.689], [-16.891, 7.325, 21.689], [-6.539, 7.787, 23.924], [-5.158, 5.476, 23.924], [-3.778, 3.165, 23.924], [-9.299, 7.325, 23.924], [-7.919, 5.014, 23.924], [-12.06, 6.862, 23.924], [-10.68, 4.551, 23.924], [-14.821, 6.4, 23.924], [-13.44, 4.089, 23.924], [-17.582, 5.938, 23.924], [-16.201, 3.627, 23.924]]}, "structure_relaxed_by_DFT": {"cell_angstrom": [[0.0, 5.084, 0.0], [-15.184, 0.0, 0.0], [0.0, 0.0, 29.424]], "elements": ["O", "O", "O", "O", "O", "O", "Zr", "Zr", "Zr", "Zr", "Zr", "Zr", "O", "O", "O", "O", "O", "O", "O", "O", "O", "O", "O", "O", "Zr", "Zr", "Zr", "Zr", "Zr", "Zr", "O", "O", "O", "O", "O", "O", "O", "O", "O", "O", "O", "O", "Zr", "Zr", "Zr", "Zr", "Zr", "Zr", "O", "O", "O", "O", "O", "O", "O", "O", "O", "O", "O", "O", "Zr", "Zr", "Zr", "Zr", "Zr", "Zr", "O", "O", "O", "O", "O", "O", "W", "W", "W", "W", "W", "W", "W", "W", "W", "W", "W", "W", "W", "W", "W", "W", "W", "W", "W", "W", "W", "W", "W", "W", "W", "W", "W", "W", "W", "W", "W", "W", "W", "W", "W", "W", "W", "W", "W", "W", "W", "W", "W", "W"], "positions_angstrom": [[-5.031, 1.287, 5.5], [-15.154, 1.287, 5.5], [-10.093, 1.287, 5.5], [-7.622, 4.002, 5.714], [-2.561, 4.002, 5.714], [-12.684, 4.002, 5.714], [-8.908, 2.564, 6.45], [-3.847, 2.564, 6.45], [-13.97, 2.564, 6.45], [-6.284, 0.098, 6.616], [-1.223, 0.098, 6.616], [-11.346, 0.098, 6.616], [-7.37, 1.661, 7.29], [-2.308, 1.661, 7.29], [-12.431, 1.661, 7.29], [-10.01, 3.856, 7.591], [-4.948, 3.856, 7.591], [-15.071, 3.856, 7.591], [-10.007, 1.322, 8.09], [-4.946, 1.322, 8.09], [-15.068, 1.322, 8.09], [-7.329, 4.3, 8.458], [-2.267, 4.3, 8.458], [-12.39, 4.3, 8.458], [-6.279, 2.582, 9.055], [-1.218, 2.582, 9.055], [-11.341, 2.582, 9.055], [-8.959, 0.035, 9.337], [-3.898, 0.035, 9.337], [-14.02, 0.035, 9.337], [-7.946, 1.831, 9.902], [-2.884, 1.831, 9.902], [-13.007, 1.831, 9.902], [-5.254, 3.814, 10.425], [-0.193, 3.814, 10.425], [-10.316, 3.814, 10.425], [-5.254, 1.271, 10.615], [-0.193, 1.271, 10.615], [-10.316, 1.271, 10.615], [-7.952, 4.377, 11.128], [-2.885, 4.363, 11.131], [-12.972, 4.309, 11.098], [-8.941, 2.539, 11.693], [-3.93, 2.569, 11.685], [-14.026, 2.557, 11.69], [-6.281, 0.046, 12.002], [-1.224, 0.059, 11.976], [-11.294, -0.033, 11.983], [-7.278, 1.82, 12.55], [-2.318, 1.795, 12.63], [-12.501, 1.578, 12.709], [-9.979, 3.774, 13.01], [-4.874, 3.901, 13.028], [-15.036, 3.891, 12.924], [-9.999, 1.23, 13.335], [-4.936, 1.357, 13.33], [-15.106, 1.363, 13.315], [-7.264, 4.297, 13.743], [-2.141, 4.414, 13.817], [-12.326, 4.16, 13.706], [-6.201, 2.671, 14.394], [-1.212, 2.675, 14.366], [-11.328, 2.499, 14.403], [-8.935, -0.048, 14.582], [-3.816, 0.128, 14.534], [-13.894, 0.084, 14.4], [-7.676, 1.506, 15.096], [-2.829, 1.797, 15.345], [-13.085, 1.693, 15.36], [-4.55, 3.573, 15.723], [-14.934, 3.786, 15.438], [-9.829, 3.379, 15.572], [-7.212, 6.419, 17.052], [-5.907, 4.16, 17.227], [-4.418, 6.891, 17.017], [-9.969, 6.019, 17.342], [-8.561, 3.674, 17.254], [-12.604, 5.58, 17.164], [-11.286, 3.32, 17.23], [-15.565, 4.89, 17.17], [-14.076, 7.766, 17.043], [-18.28, 4.426, 17.286], [-16.871, 7.124, 17.173], [-6.5, 7.802, 19.372], [-5.154, 5.493, 19.377], [-3.766, 3.145, 19.403], [-9.254, 7.364, 19.435], [-7.875, 5.051, 19.433], [-12.071, 6.898, 19.403], [-10.667, 4.587, 19.42], [-14.798, 6.394, 19.347], [-13.431, 4.097, 19.351], [-17.572, 5.926, 19.394], [-16.165, 3.599, 19.382], [-7.213, 6.415, 21.639], [-5.833, 4.104, 21.639], [-4.452, 6.877, 21.639], [-9.974, 5.952, 21.639], [-8.594, 3.641, 21.639], [-12.735, 5.49, 21.639], [-11.354, 3.179, 21.639], [-15.495, 5.028, 21.639], [-14.115, 7.801, 21.639], [-18.256, 4.566, 21.639], [-16.876, 7.339, 21.639], [-6.523, 7.801, 23.874], [-5.142, 5.49, 23.874], [-3.762, 3.179, 23.874], [-9.284, 7.339, 23.874], [-7.903, 5.028, 23.874], [-12.044, 6.877, 23.874], [-10.664, 4.566, 23.874], [-14.805, 6.415, 23.874], [-13.425, 4.104, 23.874], [-17.566, 5.952, 23.874], [-16.185, 3.641, 23.874]]}, "run_times": ["search of a film's placings with PET-MAD (116 atoms): 90 s on 16 vCPUs (AMD EPYC).", "r²SCAN+rVV10 relaxation of a slab, 5 runs (44 to 116 atoms): 24 to 903 s each on 16 vCPUs (AMD EPYC, Intel Xeon).", "r²SCAN+rVV10 levels of a slab (116 atoms): 221 s on 16 vCPUs (AMD EPYC)."]}